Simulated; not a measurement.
{"formula": "Mg3Rh4Sn", "space_group": "R-3m", "property": "Bader charges", "method": {"name": "r²SCAN, with Bader's analysis of the density", "program": "our DFT code", "known_error": "In our tests on over 100 crystals, our DFT code's and VASP's mean charges of an element differed by 0.01 e in the median, and by about 0.3 e at most, in perchlorates, where our DFT code's match a calculation with all the electrons."}, "notes": ["Sites are numbered by element in the order of the structure's list, and are given only where an element's atoms differ by 0.05 e or more.", "A Bader charge is not an oxidation state: in a salt it's usually smaller, and in an alloy it also counts how the atoms share the space.", "Our own script averages the atoms' charges, and gives any maximum of the density on a bond between two like atoms of a non-metal or metalloid to those atoms.", "Electrons between the atoms, as in an electride, count as an atom's unless the density has a maximum there.", "The values leave out spin–orbit coupling."], "values": {"mean_charges_e": {"Mg": 1.59, "Rh": -1.34, "Sn": 0.58}, "charges_of_unlike_sites_e": {"Rh1": -1.15, "Rh2": -1.53}, "mean_basin_volumes_Å3": {"Mg": 5.2, "Rh": 22.4, "Sn": 15.9}}, "structure": {"cell": {"a": 4.41, "c": 21.577}, "sites": [["Mg", "3a", 0, 0, 0], ["Mg", "6c", 0, 0, 0.2531], ["Rh", "6c", 0, 0, 0.1263], ["Rh", "6c", 0, 0, 0.3763], ["Sn", "3b", 0, 0, 0.5]], "relaxed_in": "r²SCAN", "starting_structure": "a calculated one from the Alexandria database"}, "ground_state": {"method": "r²SCAN", "program": "our DFT code", "energy_above_hull_meV_per_atom": 0, "magnetic_order": "none"}, "run_times": {"this_property": ["Our DFT code, r²SCAN single point with Bader charges (8 atoms, 864 k-points): 23 s on 4 vCPUs (AMD EPYC)."]}}